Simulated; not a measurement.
{"formula": "ZrSe2", "space_group": "P-3m1", "property": "the electronic and static permittivities, Born charges and optical vibrations at Γ", "method": {"name": "the dielectric response, starting from the crystal as relaxed in HSEsol", "program": "our DFT code", "run_in": "HSEsol", "as_run": ["Our DFT code calculated the response to a field and the vibrations at Γ by perturbation theory in HSEsol, for the relaxed crystal."], "by_quantity": ["birefringence: HSEsol, of the electrons alone, at long wavelengths; in size", "refractive index: HSEsol, of the electrons alone, at long wavelengths"], "in_general": "Perturbation theory gives the electronic permittivity and, except in most magnets, the Born charges. Where it can't take the ground state's functional, another stands in. Harmonic vibrations give the ions' part. Against measurements, r²SCAN's electronic permittivity was typically 5% off (HSE06's 2%), at worst 31% high or 66% low, and the top frequency 3%. Across 120 crystals, r²SCAN's static permittivity was typically 4% off below 20, and 21% above. Our DFT code gives the electrons' response and force constants. A repeat uses VASP. Our own scripts take slopes where runs give only forces or Berry phases, impose symmetry and sum rules, find the modes, and apply Gonze and Lee's formulas."}, "notes": ["Our DFT code calculated the response to a field and the vibrations at Γ by perturbation theory in HSEsol, for the relaxed crystal."], "values": {"electronic_permittivity": 9.79, "static_permittivity": 38.7, "refractive_index": 3.129, "birefringence": 0.969, "lowest_optical_vibration_at_Γ_in_cm⁻¹": 114, "highest_vibration_at_Γ_without_the_longitudinal_shift_in_cm⁻¹": 262, "highest_vibration_at_Γ_with_the_longitudinal_shift_in_cm⁻¹": 274}, "structure": {"cell": {"a": 3.751, "c": 6.245}, "sites": [["Zr", "1a", 0, 0, 0], ["Se", "2d", "1/3", "2/3", 0.2502]], "relaxed_in": "HSEsol", "starting_structure": "a calculated one from the Materials Project"}, "notes_on_the_results": {"notes": ["Electronic permittivity ε∞, with the ions held: 11.69 in the plane of a and b and 6.00 along c, with a mean of 9.79. Well below the gap and above the vibrations, the mean gives a refractive index of 3.129, and the birefringence is 0.969, with the lower index for a field along c.", "Born charges in e, as means over directions: Zr +5.33 (principal values +1.89, +7.05 and +7.05), Se −2.66 (principal values −3.52, −3.52 and −0.94).", "Static permittivity, with the ions free and the cell held: 54.7 in the plane of a and b and 6.59 along c, with a mean of 38.7. Of the 28.9 that the ions add to the mean, 28.7 comes from the vibration at 114 cm⁻¹ (kinetic energy 63% Zr and 37% Se). The polar vibrations' mean frequency, weighted by what each adds and taken over inverse squares, is 114 cm⁻¹.", "Optical vibrations at Γ, without the longitudinal shift, in cm⁻¹: 114* (×2), 150 (×2), 196, 262*. Those marked * are infrared-active. The lowest one's kinetic energy is 63% Zr and 37% Se, and the highest one's 63% Zr and 37% Se. With the field that a long polar wave brings, the highest frequency in any direction is 274 cm⁻¹."]}, "run_times": {"this_calculation": ["Our DFT code, HSEsol DFPT Γ-point phonons with their ground state (3 atoms, 320 k-points): 3.6 min on 16 vCPUs (Intel Xeon).", "Our DFT code, HSEsol single point (3 atoms, 144 k-points): 16 s on 16 vCPUs (AMD EPYC).", "Our DFT code, HSEsol DFPT permittivity and Born charges with their ground state (3 atoms, 144 k-points, 1,568-point k-mesh for the field's response in a reduced basis, 32-point k-mesh for the exact exchange in that response): 9.7 min on 16 vCPUs (Intel Xeon).", "Together these used 3.6 vCPU-hours."]}}